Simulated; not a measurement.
{"series": "Cd on W's site in different crystals", "what_changes": "the host, in order of its band gap", "about": "These values are gathered from the members' own records, and the series may have further members that aren't given here. A pair of members is compared in the methods that have both. The methods disagree on it if two put it in opposite orders, each by more than any stated margin, and it's otherwise too close to tell if one is within that margin. Signs are counted likewise. A percentage is null where the mean size is within the margin. Agreement between methods doesn't show that they're right.", "quantities": [{"quantity": "the donor level, at which it stops being positive, in eV below the conduction-band bottom", "methods_and_checks": ["Each member is one guest atom in a supercell at one k-point, corrected for the cell's size, and usually by a larger cell in r²SCAN, which in narrow gaps has four. With VASP its structures were searched for in PBEsol and relaxed in r²SCAN, with rVV10 where that is named. The hybrids HSE06 and DD-RSH-CAM, in our DFT code, start mainly from those and from each other's, and r²SCAN's levels are set against HSE06's band edges, so the three aren't independent. Spin–orbit coupling is left out. Where an element has several sites, members may be on different ones. A value that isn't settled is left out, and the members' own records have further doubts. On 104 measured levels r²SCAN was 14% of the gap off on average, which passed our mark. It missed on 3d metals on a site and in Ge. On 105 measured levels HSE06 was 13% of the gap off on average, which passed our mark. It missed on 3d metals on a site, on interstitials and in Ge. On 98 measured levels DD-RSH-CAM was 16% of the gap off on average, which passed our mark. It missed on 3d metals on a site, on interstitials, in Ge, on single acceptors, on interstitial hydrogen and on 3d metals. The tests of the method as it's run here weren't blind: the calculation, and our rules for which values count, were refined after results on those cases had been seen, though nothing was fitted to them. In earlier blind tests against measurement, all three passed our mark on hydrogen and missed it on single donors, and r²SCAN passed it on 3d metals and missed it on single acceptors. A level in the gap is never negative, so the tally of signs says nothing here."], "members": [{"member": "WSe2 (P6_3/mmc)", "r²SCAN+rVV10": 1.31, "HSE06": 1.39, "DD-RSH-CAM": 1.35}, {"member": "WS2 (P6_3/mmc)", "note": "None was found in each method."}, {"member": "WO3 (P2_1/c)", "note": "It is (+2/0) in each method. At a charge of +3 the larger supercell gave no usable energy for its lowest state.", "r²SCAN": 1.95, "HSE06": 1.91, "DD-RSH-CAM": 2.03}], "agreement": {"margin": 0.05, "all methods": {"on_each_member's_sign": {"agree": 2, "disagree": 0}, "on_each_pair's_order": {"agree": 1, "disagree": 0}}, "DD-RSH-CAM against HSE06": {"on_each_member's_sign": {"agree": 2, "disagree": 0}, "on_each_pair's_order": {"agree": 1, "disagree": 0}, "mean_difference": 0.04, "mean_absolute_difference_as_percent_of_the_mean_size": 4.8, "mean_absolute_difference_in_changes_between_members_as_percent_of_their_mean_size": 30.8}}}, {"quantity": "the acceptor level, at which it turns negative, in eV above the valence-band top", "methods_and_checks": ["Each member is one guest atom in a supercell at one k-point, corrected for the cell's size, and usually by a larger cell in r²SCAN, which in narrow gaps has four. With VASP its structures were searched for in PBEsol and relaxed in r²SCAN, with rVV10 where that is named. The hybrids HSE06 and DD-RSH-CAM, in our DFT code, start mainly from those and from each other's, and r²SCAN's levels are set against HSE06's band edges, so the three aren't independent. Spin–orbit coupling is left out. Where an element has several sites, members may be on different ones. A value that isn't settled is left out, and the members' own records have further doubts. On 104 measured levels r²SCAN was 14% of the gap off on average, which passed our mark. It missed on 3d metals on a site and in Ge. On 105 measured levels HSE06 was 13% of the gap off on average, which passed our mark. It missed on 3d metals on a site, on interstitials and in Ge. On 98 measured levels DD-RSH-CAM was 16% of the gap off on average, which passed our mark. It missed on 3d metals on a site, on interstitials, in Ge, on single acceptors, on interstitial hydrogen and on 3d metals. The tests of the method as it's run here weren't blind: the calculation, and our rules for which values count, were refined after results on those cases had been seen, though nothing was fitted to them. In earlier blind tests against measurement, all three passed our mark on hydrogen and missed it on single donors, and r²SCAN passed it on 3d metals and missed it on single acceptors. A level in the gap is never negative, so the tally of signs says nothing here."], "members": [{"member": "WSe2 (P6_3/mmc)", "r²SCAN+rVV10": 0.44, "HSE06": 0.36, "DD-RSH-CAM": 0.39}, {"member": "WS2 (P6_3/mmc)", "r²SCAN+rVV10": 0.38, "HSE06": 0.24, "DD-RSH-CAM": 0.29}, {"member": "WO3 (P2_1/c)", "note": "It is (0/−2) in each method. At a charge of +3 the larger supercell gave no usable energy for its lowest state.", "r²SCAN": 1.56, "HSE06": 1.64, "DD-RSH-CAM": 2.18}], "agreement": {"margin": 0.05, "all methods": {"on_each_member's_sign": {"agree": 3, "disagree": 0}, "on_each_pair's_order": {"agree": 3, "disagree": 0}}, "DD-RSH-CAM against HSE06": {"on_each_member's_sign": {"agree": 3, "disagree": 0}, "on_each_pair's_order": {"agree": 3, "disagree": 0}, "mean_difference": 0.207, "mean_absolute_difference_as_percent_of_the_mean_size": 27.7, "mean_absolute_difference_in_changes_between_members_as_percent_of_their_mean_size": 36.4}, "r²SCAN+rVV10 against HSE06": {"on_each_member's_sign": {"agree": 2, "disagree": 0}, "on_each_pair's_order": {"agree": 1, "disagree": 0}, "mean_difference": 0.11, "mean_absolute_difference_as_percent_of_the_mean_size": 36.7, "mean_absolute_difference_in_changes_between_members_as_percent_of_their_mean_size": 50.0}}}, {"quantity": "formation energy from the elements at 0 K, with the Fermi level in mid-gap, in eV", "methods_and_checks": ["The guest comes from its element at 0 K, and any atom that it replaces returns to its own, so no compound limits their chemical potentials. The Fermi level is in the middle of HSE06's gap, and each method has its own lowest charge there. The elements have r²SCAN's structures and magnetic orders in each method, but for weak moments and moves worth under 0.05 eV, and any change that r²SCAN found in a larger supercell is added in each. Unless it's noted otherwise, the r²SCAN and rev-vdW-DF2 values are VASP's, shifted by our DFT code's difference from it on single points in r²SCAN. The HSE06 value comes from the same code and supercells as its levels, with no dispersion forces. The rev-vdW-DF2 value comes from single points in VASP on r²SCAN's structures and spins, at each charge within 0.5 eV of the lowest in r²SCAN. HSE06's and rev-vdW-DF2's formation energies haven't been checked against measurements."], "members": [{"member": "WSe2 (P6_3/mmc)", "note": "HSE06's value rests on elemental W, and a hybrid is poorly suited to a metal with partly filled d bands.", "r²SCAN+rVV10": 4.2, "HSE06": 4.58, "rev-vdW-DF2": 4.21}, {"member": "WS2 (P6_3/mmc)", "note": "HSE06's value rests on elemental W, and a hybrid is poorly suited to a metal with partly filled d bands.", "r²SCAN+rVV10": 5.32, "HSE06": 5.7, "rev-vdW-DF2": 5.29}, {"member": "WO3 (P2_1/c)", "note": "The shift of VASP's values is 0.25 eV upwards. At a charge of +3 the larger supercell gave no usable energy for its lowest state.", "r²SCAN": 10.29, "rev-vdW-DF2": 9.96}], "agreement": {"margin": 0.1, "all methods": {"on_each_member's_sign": {"agree": 3, "disagree": 0}, "on_each_pair's_order": {"agree": 1, "disagree": 0}}, "r²SCAN+rVV10 against rev-vdW-DF2": {"on_each_member's_sign": {"agree": 2, "disagree": 0}, "on_each_pair's_order": {"agree": 1, "disagree": 0}, "mean_difference": 0.01, "mean_absolute_difference_as_percent_of_the_mean_size": 0.4, "mean_absolute_difference_in_changes_between_members_as_percent_of_their_mean_size": 3.7}, "HSE06 against rev-vdW-DF2": {"on_each_member's_sign": {"agree": 2, "disagree": 0}, "on_each_pair's_order": {"agree": 1, "disagree": 0}, "mean_difference": 0.39, "mean_absolute_difference_as_percent_of_the_mean_size": 8.2, "mean_absolute_difference_in_changes_between_members_as_percent_of_their_mean_size": 3.7}}}]}